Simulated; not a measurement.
{"formula": "LaSeF", "space_group": "P6_3/mmc", "property": "band gap", "method": {"name": "HSE06, without phonons or spin–orbit coupling, but for the values that name the coupling", "program": "dft", "known_error": "In our tests on 150 semiconductors to which it gave 1 to 4 eV, HSE06 missed the measured gap by 0.3 eV on average, and was up to about 1 eV too narrow in ionic ones."}, "notes": ["The change that spin–orbit coupling makes to the gap is from HSE06 made self-consistent with it.", "In our tests on 16 gaps under 4 eV, HSE06 with the coupling was 0.2 eV narrower than measured on average, and it can be 1 eV narrower in an ionic crystal.", "The remaining notes are on the crystal's structure and ground state.", "A crystal with this formula and space group has been made, but this one began from another, predicted structure, and needn't have the same arrangement of atoms."], "values": {"band_gap_eV": 3.1, "gap_type": "indirect", "valence_top_at": "Γ", "conduction_bottom_at": "M", "least_direct_gap_eV": 3.46, "least_direct_gap_at": "M", "band_gap_with_spin_orbit_eV": 2.94, "least_direct_gap_with_spin_orbit_eV": 3.4}, "measured": ["Measured on LaSeF (P4/nmm): band gap 2.2 eV.", "Measured on LaSeF (P4/nmm): band gap 2.3 eV (powder, diffuse reflectance)."], "structure": {"cell": {"a": 4.324, "c": 18.565}, "sites": [["La", "2a", 0, 0, 0], ["La", "2c", "1/3", "2/3", 0.25], ["Se", "4f", "1/3", "2/3", 0.0878], ["F", "2b", 0, 0, 0.25], ["F", "2d", "1/3", "2/3", 0.75]], "relaxed_in": "r²SCAN+rVV10", "starting_structure": "a guess, made by putting other elements into another crystal's structure, and relaxing or resizing it with learned potentials"}, "ground_state": {"method": "r²SCAN+rVV10", "program": "dft", "energy_above_hull_meV_per_atom": 135, "band_gap_eV": 2.69, "magnetic_order": "none"}, "notes_on_the_results": {"notes": ["The remaining notes are on the crystal's structure and ground state.", "The crystal lies 135 meV per atom above another structure of this formula, one from the Materials Project in space group P6_3/mmc too but with its atoms arranged differently."]}, "run_times": {"this_property": ["HSE06 single point with band energies, 2 runs (12 atoms): 22 s (25 k-points, bands at 6 k-points) and 57 s (54 k-points, bands at 3 k-points) on 16 vCPUs.", "r²SCAN+SOC single point with band energies (12 atoms, 50 k-points, with a search for the band edges over many further k-points): 14 s on 16 vCPUs (Intel Xeon).", "HSE06+SOC single point with band energies (12 atoms, 25 k-points, bands at 1 k-point): 41 s on 32 vCPUs (AMD EPYC).", "r²SCAN single point, 2 runs (12 atoms): 4 s (54 k-points) and 15 s (162 k-points) on 4 vCPUs.", "r²SCAN single point with band energies, 2 runs (12 atoms, 54 k-points): 9 s (bands at 8 k-points) and 17 s (bands at 47 k-points) on 4 vCPUs (Intel Xeon).", "Together these used 50 vCPU-minutes."]}}